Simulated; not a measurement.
{"series": "Ions by the loss of F from AlF3L (L neutral), in the gas", "what_changes": "the ligand L", "about": "These values are gathered from the members' own records, and the series may have further members that aren't given here. A pair of members is compared in the methods that have both. The methods disagree on it if two put it in opposite orders, each by more than any stated margin, and it's otherwise too close to tell if one is within that margin. Signs are counted likewise. A percentage is null where the mean size is within the margin. Agreement between methods doesn't show that they're right.", "quantities": [{"quantity": "the threshold at 0 K of dissociative attachment, with the electron on what is lost, in eV"}, {"quantity": "the threshold at 0 K of dissociative ionisation, in eV", "methods_and_checks": ["A threshold is the least energy that an electron has to bring for the parts at rest, with no barrier or resonance calculated, and a negative one means that the step gives out energy. Single points in PySCF, in a triple-zeta basis with diffuse functions (quadruple zeta for CCSD(T)), on ωB97X-D3(BJ) structures, with a shared spin–orbit shift and, unless the value is vertical, zero-point energy. A member may never have been made. Each ion has the lowest form that any start reached. Other isomers weren't searched for, and may lie lower. The check that follows covers only the members that are marked as within it. On 16 measured thresholds of dissociative ionisation (of halomethanes, three hydrides and three carbonyls), ωB97M-V is off by a mean of 0.25 eV (2.1%), which passes the limit of 3% that was set beforehand, as do its trends."], "members": [{"member": "e⁻ + AlF3(C2H4) → AlF2(C2H4)⁺ + F + 2 e⁻ (L = C2H4, ethylene)", "ωB97M-V": 13.59, "PBE0-D3(BJ)": 13.47, "r²SCAN-D4": 13.63, "B2GP-PLYP-D3(BJ)": 13.61, "CCSD(T)": 13.7}, {"member": "e⁻ + AlF3(CO) → AlF2(CO)⁺ + F + 2 e⁻ (L = CO, carbonyl)", "ωB97M-V": 14.22, "PBE0-D3(BJ)": 14.1, "r²SCAN-D4": 14.23, "B2GP-PLYP-D3(BJ)": 14.2, "CCSD(T)": 14.28}, {"member": "e⁻ + AlF3(PMe3) → AlF2(PMe3)⁺ + F + 2 e⁻ (L = PMe3, trimethylphosphine)", "ωB97M-V": 12.63, "PBE0-D3(BJ)": 12.46, "r²SCAN-D4": 12.63, "B2GP-PLYP-D3(BJ)": 12.62, "CCSD(T)": 12.73}, {"member": "e⁻ + AlF3(NHMe2) → AlF2(NHMe2)⁺ + F + 2 e⁻ (L = NHMe2, dimethylamine)", "ωB97M-V": 13.12, "PBE0-D3(BJ)": 12.99, "r²SCAN-D4": 13.16, "B2GP-PLYP-D3(BJ)": 13.11, "CCSD(T)": 13.22}, {"member": "e⁻ + AlF3(py) → AlF2(py)⁺ + F + 2 e⁻ (L = py, pyridine)", "ωB97M-V": 12.64, "PBE0-D3(BJ)": 12.53, "r²SCAN-D4": 12.68, "B2GP-PLYP-D3(BJ)": 12.65, "CCSD(T)": 12.77}, {"member": "e⁻ + AlF3(NCMe) → AlF2(NCMe)⁺ (rearranged) + F + 2 e⁻ (L = NCMe, acetonitrile)", "note": "AlF2(NCMe)⁺ has 1 stretched or broken Al–C bond (3.01 Å). So this value isn't comparable with an intact ion's.", "ωB97M-V": 12.89, "PBE0-D3(BJ)": 12.78, "r²SCAN-D4": 12.9, "B2GP-PLYP-D3(BJ)": 12.93, "CCSD(T)": 13.04}, {"member": "e⁻ + AlF3(OMe2) → AlF2(OMe2)⁺ + F + 2 e⁻ (L = OMe2, dimethyl ether)", "ωB97M-V": 13.08, "PBE0-D3(BJ)": 12.99, "r²SCAN-D4": 13.14, "B2GP-PLYP-D3(BJ)": 13.06, "CCSD(T)": 13.18}, {"member": "e⁻ + AlF3(thf) → AlF2(thf)⁺ + F + 2 e⁻ (L = thf, tetrahydrofuran)", "ωB97M-V": 12.84, "PBE0-D3(BJ)": 12.74, "r²SCAN-D4": 12.88, "B2GP-PLYP-D3(BJ)": 12.83, "CCSD(T)": 12.94}, {"member": "e⁻ + AlF3(SMe2) → AlF2(SMe2)⁺ + F + 2 e⁻ (L = SMe2, dimethyl sulfide)", "ωB97M-V": 13.08, "PBE0-D3(BJ)": 12.94, "r²SCAN-D4": 13.1, "B2GP-PLYP-D3(BJ)": 13.07, "CCSD(T)": 13.19}], "agreement": {"margin": 0.05, "all methods": {"on_each_member's_sign": {"agree": 9, "disagree": 0}, "on_each_pair's_order": {"agree": 31, "disagree": 0, "too_close_to_tell": 5}}, "PBE0-D3(BJ) against ωB97M-V": {"on_each_member's_sign": {"agree": 9, "disagree": 0}, "on_each_pair's_order": {"agree": 31, "disagree": 0, "too_close_to_tell": 5}, "mean_difference": -0.121, "mean_absolute_difference_as_percent_of_the_mean_size": 0.9, "mean_absolute_difference_in_changes_between_members_as_percent_of_their_mean_size": 4.9}, "r²SCAN-D4 against ωB97M-V": {"on_each_member's_sign": {"agree": 9, "disagree": 0}, "on_each_pair's_order": {"agree": 31, "disagree": 0, "too_close_to_tell": 5}, "mean_difference": 0.0289, "mean_absolute_difference_as_percent_of_the_mean_size": 0.2, "mean_absolute_difference_in_changes_between_members_as_percent_of_their_mean_size": 4.1}, "B2GP-PLYP-D3(BJ) against ωB97M-V": {"on_each_member's_sign": {"agree": 9, "disagree": 0}, "on_each_pair's_order": {"agree": 31, "disagree": 0, "too_close_to_tell": 5}, "mean_difference": -0.00111, "mean_absolute_difference_as_percent_of_the_mean_size": 0.1, "mean_absolute_difference_in_changes_between_members_as_percent_of_their_mean_size": 4.0}, "CCSD(T) against ωB97M-V": {"on_each_member's_sign": {"agree": 9, "disagree": 0}, "on_each_pair's_order": {"agree": 31, "disagree": 0, "too_close_to_tell": 5}, "mean_difference": 0.107, "mean_absolute_difference_as_percent_of_the_mean_size": 0.8, "mean_absolute_difference_in_changes_between_members_as_percent_of_their_mean_size": 4.8}}}, {"quantity": "the threshold at 0 K of dissociative attachment, with the electron on what remains, in eV"}]}